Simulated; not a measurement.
{"formula": "PbTi2O6", "space_group": "C2/m", "property": "vacancy", "of": {"defect": "Ti vacancy", "charge": 0}, "method": {"name": "r²SCAN supercell, relaxed in a fixed cell", "program": "dft", "known_error": "In 25 pure metals the vacancy's energy was 0.3 eV from the measured one on average and up to 1.1 eV off, and five vacancies other than O's in compounds with a gap were 0.2 to 1.1 eV too low; no alloy or metallic compound was checked, and of magnetic compounds only two oxides, whose O vacancies were 0.3 and 0.9 eV too high."}, "notes": ["It is in a supercell of 108 atoms that repeats every 11.0 Å.", "In the compound the chemical potential of Ti is at most its element's, and wherever it is lower, the vacancy costs less by as much.", "Only the neutral defect was calculated, though in a crystal with a gap a charged one may cost less.", "The values leave out spin–orbit coupling.", "The remaining notes are on the crystal's structure and ground state.", "The gap in r²SCAN is typically 20 to 30% too narrow, by our tests."], "caution": "Some of these results are doubtful; see the notes after them.", "structure": {"cell": {"a": 9.827, "b": 3.657, "c": 6.711, "beta": 115.84}, "sites": [["Pb", "2a", 0, 0, 0], ["Ti", "4i", 0.177, 0, 0.6155], ["O", "4i", 0.0156, 0, 0.6932], ["O", "4i", 0.2899, 0, 0.4145], ["O", "4i", 0.3484, 0, 0.8946]], "relaxed_in": "r²SCAN", "starting_structure": "a calculated one, made by putting other elements into a structure from the Materials Project or the Crystallography Open Database and relaxing it with the learned potential PET-OMat"}, "values": {"formation_energy_with_its_atom_put_in_its_element_eV": 13.49, "element_as": "ω-Ti (space group P6/mmm, lower in r²SCAN than its usual form)", "change_of_net_moment_muB": 0.0}, "ground_state": {"method": "r²SCAN", "program": "dft", "energy_above_hull_meV_per_atom": 17, "magnetic_order": "none"}, "notes_on_the_results": {"notes": ["With no atom moved, it would take 19.19 eV in a run without spin, and perhaps far less with spin.", "Relaxing moves the nearest atoms: 6 O by between 0.77 Å inwards and 0.20 Å outwards. That counts only the distance from the site, and the whole move is up to 1.64 Å. The distances that shorten by 0.4 Å or more, to under 3.6 Å, are 1 O–O from 2.95 to 1.33 Å, 1 O–O from 2.65 to 1.41 Å, 1 O–Pb from 4.51 to 3.09 Å, 1 O–Ti from 3.89 to 3.43 Å, 1 O–O from 2.94 to 2.25 Å, 1 O–O from 3.66 to 2.82 Å and 2 more, which may include new bonds.", "The crystal's gap in r²SCAN is 1.40 eV, and the vacancy leaves 2.0 electrons in it, about 0.8 eV above the valence band.", "A learned potential (PET-OMat) gave DFT its first guess. It also pushed the atoms around this vacancy to look for other minima, and the lowest that it reached in that way led DFT to the form that counts. Such a search can miss a still lower one. Ten further starting structures for DFT had a new bond or two between the vacancy's anions, or one anion moved into the empty site. Those gave no clearly lower form. Also relaxed: the same site from a starting structure with an anion in the empty site, 0.16 eV higher (its largest move is O's 1.61 Å, its shortest new contact is O–O at 1.36 Å and its highest filled level lies about 0.9 eV above the valence band); the same site from a starting structure with bonded anions, 0.49 eV higher (its largest move is O's 1.10 Å, its shortest new contact is O–O at 1.30 Å and its highest filled level lies about 0.4 eV above the valence band); the same site from a starting structure with bonded anions, 1.05 eV higher (its largest move is O's 1.20 Å, its shortest new contact is O–O at 1.39 Å and its highest filled level lies about 0.8 eV above the valence band); the same site from a starting structure with an anion in the empty site, 1.08 eV higher; the same site from a starting structure with an anion in the empty site, 1.93 eV higher; the same site from a starting structure with bonded anions, 1.94 eV higher; the same site from a starting structure with bonded anions, 2.40 eV higher; the same site from a starting structure with bonded anions, 2.53 eV higher; the same site from the undistorted crystal, 3.15 eV higher."]}, "run_times": {"this_property": ["The learned potential PET-OMat, relaxations of a supercell with a vacancy (107 atoms, 1 defect position): 80 s on 16 vCPUs (Intel Xeon).", "r²SCAN relaxation in a fixed cell, 14 runs (6 k-points): from 47 s (108 atoms, 6 steps) to 8.8 min (107 atoms, spin-polarised, 23 steps) on 16 vCPUs, summing to 32 min.", "r²SCAN single point, 26 runs (107 atoms): from 37 s (6 k-points) to 80 s (6 k-points, spin-polarised) on 16 vCPUs (AMD EPYC), summing to 26 min.", "r²SCAN single point, 2 runs (9 atoms): 9 s (72 k-points) and 10 s (180 k-points) on 4 vCPUs (Intel Xeon).", "Together these used 16 vCPU-hours.", "Its runs, timed or not, include those on the perfect crystal, but not any shared ones behind its element's energy."]}}